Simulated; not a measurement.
{"formula": "MgGaAlS4", "space_group": "Imma", "property": "electronic permittivity and Born charges", "method": {"name": "HSE06 perturbation theory, with the ions held, on the structure from r²SCAN", "program": "dft", "known_error": "In our tests of HSE06 on 19 crystals without moments, the electronic permittivity was typically 2% from the measured one, and at worst 35% too low."}, "notes": ["The indices and the reflectance, at normal incidence, hold well below the gap and above the vibrations, and the polarisability is by Clausius and Mossotti's relation. A single permittivity is a mean over directions, and the single index and the reflectance follow from the mean electronic permittivity. The principal indices are listed lowest first, and the birefringence is their spread.", "Tensors have x along a and y in the plane of a and b, and a Born tensor is that of the atom at its site's listed position, with a row for each direction of the field. An element's sites are numbered in the structure's order.", "The structure's stability wasn't tested in HSE06.", "The remaining notes are on the crystal's structure and ground state.", "The gap in r²SCAN is typically 20 to 30% too narrow, by our tests."], "caution": "Some of these results are doubtful; see the notes after them.", "structure": {"cell": {"a": 7.135, "b": 7.245, "c": 10.152}, "sites": [["Mg", "4c", 0.25, 0.25, 0.25], ["Ga", "4e", 0, 0.25, 0.6367], ["Al", "4a", 0, 0, 0], ["S", "8h", 0, 0.0083, 0.2361], ["S", "8i", 0.2338, 0.25, 0.0003]], "relaxed_in": "r²SCAN", "starting_structure": "a calculated one from the Alexandria database"}, "values": {"electronic_permittivity": 5.79, "refractive_index": 2.41, "principal_refractive_indices": [2.39, 2.404, 2.423], "birefringence": 0.033, "reflectance_below_the_gap": 0.17, "electronic_polarisability_Å3_per_formula_unit": 19.3, "electronic_permittivity_tensor": [[5.87, 0, 0], [0, 5.71, 0], [0, 0, 5.78]], "born_charges_e": [{"site": "Mg", "mean": 2.23, "tensor": [[2.08, 0, 0.13], [0, 2.41, 0], [0.18, 0, 2.21]]}, {"site": "Ga", "mean": 3.07, "tensor": [[3.36, 0, 0], [0, 2.76, 0], [0, 0, 3.1]]}, {"site": "Al", "mean": 3.33, "tensor": [[3.15, 0, 0], [0, 3.49, -0.38], [0, -0.38, 3.34]]}, {"site": "S1", "mean": -2.09, "tensor": [[-1.43, 0, 0], [0, -2.43, 0.67], [0, 0.7, -2.41]]}, {"site": "S2", "mean": -2.23, "tensor": [[-2.87, 0, 0.77], [0, -1.9, 0], [0.71, 0, -1.92]]}]}, "ground_state": {"method": "r²SCAN", "program": "dft", "energy_above_hull_meV_per_atom": 42, "magnetic_order": "none"}, "notes_on_the_results": {"notes": ["Where the gap without exact exchange is narrow or closed, as it is here, HSE06's electronic permittivity can be far off."]}, "run_times": {"this_property": ["HSE06 single point (14 atoms, 3×3×3 k-mesh): 6 s on 16 vCPUs (AMD EPYC).", "HSE06 DFPT permittivity and Born charges with their ground state (14 atoms, 3×3×3 k-mesh, 6×6×6 k-mesh for the field's response in a reduced basis, 8×8×8 k-mesh for the sum of the electric susceptibility, 2×2×2 k-mesh for the exact exchange in that response): 17 min on 16 vCPUs (Intel Xeon).", "Together these used 4.6 vCPU-hours."]}}